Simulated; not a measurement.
{"formula": "LaAcO2Te", "space_group": "I4mm", "property": "relaxed structure and formation energy", "method": {"name": "r²SCAN", "program": "dft", "known_error": "On oxides and halides in our tests, it missed measured formation enthalpies by 0.07 eV per atom and volumes by 1% on average."}, "notes": ["A learned potential took the relaxation's first steps, and DFT finished it. No distortion of lower symmetry was looked for, except any that an order of spins or orbitals brings, so the crystal may be unstable against one.", "The values with spin–orbit coupling rest on a further run, with no atom moved. All the others leave it out.", "The hull is built from a list of measured and predicted phases of these elements, in the same method. Most of those were relaxed by a learned potential and then loosely by DFT, which in a few left the potential's cell as it was.", "The formation energy is relative to double hcp La, fcc Ac, O₂ molecules and trigonal Te.", "Our list of phases has no other structure of this formula, so none was compared.", "Actinium has no stable isotope, so this crystal is radioactive.", "The gap in r²SCAN is typically 20 to 30% too narrow, by our tests.", "With spin–orbit coupling a gap in r²SCAN is usually too narrow, so it needn't be nearer the real one than the gap without."], "structure": {"cell": {"a": 4.194, "c": 13.407}, "sites": [["La", "2a", 0, 0, 0], ["Ac", "2a", 0, 0, 0.3165], ["O", "4b", 0, 0.5, 0.4134], ["Te", "2a", 0, 0, 0.6572]], "relaxed_in": "r²SCAN", "before_relaxation": {"source": "a calculated one from the Alexandria database", "space_group": "I4mm", "cell": {"a": 4.199, "c": 13.442}, "sites": [["La", "2a", 0, 0, 0], ["Ac", "2a", 0, 0, 0.3165], ["O", "4b", 0, 0.5, 0.4137], ["Te", "2a", 0, 0, 0.6579]]}}, "values": {"formation_energy_eV_per_atom": -3.287, "energy_above_hull_meV_per_atom": 6, "cohesive_energy_eV_per_atom": 6.37, "band_gap_eV": 2.55, "gap_is_direct": false, "least_direct_gap_eV": 2.71, "density_g_per_cm3": 7.4, "volume_Å3_per_atom": 23.58, "magnetic_order": "none", "formation_energy_with_spin_orbit_eV_per_atom": -3.283, "band_gap_with_spin_orbit_eV": 2.32, "least_direct_gap_with_spin_orbit_eV": 2.42, "dimensions_of_bonding": 3, "is_polar": true, "nearest_neighbours_Å": {"La–O": 2.4, "Ac–O": 2.47, "La–Te": 3.64}, "neighbours": {"La": "4 O at 2.40 Å and 4 Te at 3.64 Å [LaO₄Te₄ square antiprism]", "Ac": "4 O at 2.47 Å and 4 Te at 3.65 Å [AcO₄Te₄ square antiprism]", "O": "2 La at 2.40 Å and 2 Ac at 2.47 Å", "Te": "4 La at 3.64 Å and 4 Ac at 3.65 Å"}, "shortest_distances_of_other_pairs_Å": {"La–Ac": 3.85}, "lowest_mixture_of_other_formulas": [{"formula": "Ac2O2Te", "space_group": "I4/mmm", "share_of_atoms": 0.5, "formation_energy_eV_per_atom": -3.284, "structure_is_by_analogy": true}, {"formula": "La2O2Te", "space_group": "I4/mmm", "share_of_atoms": 0.5, "formation_energy_eV_per_atom": -3.302, "structure_is_from": "the Materials Project"}], "energy_above_that_mixture_meV_per_atom": 6}, "notes_on_the_results": {"notes": ["Through its 4 O and 4 Te, La shares faces with 4 La and 1 Ac, edges with 8 Ac, and corners with 4 La and 4 Ac. Through its 4 O and 4 Te, Ac shares faces with 1 La and 4 Ac, edges with 8 La, and corners with 4 La and 4 Ac.", "No moments survive from a start with parallel spins.", "The band gap is indirect, from a point near k = (0.27, 0, 0) to the zone-boundary point k = (0, 0, 1). The least direct gap lies at the zone-boundary point k = (0, 0, 1). Here k is in the reciprocal axes of the conventional cell."]}, "run_times": {"relaxation_and_ground_state": ["The learned potential PET-MAD, first guess at the structure, which DFT may not use (5 atoms): 12 s on 4 vCPUs (Intel Xeon).", "r²SCAN single point, 3 runs (5 atoms): from 4 s (75 k-points) to 9 s (72 k-points, spin-polarised) on 4 vCPUs (AMD EPYC), summing to 21 s.", "r²SCAN relaxation (5 atoms, 72 k-points, 6 steps): 38 s on 4 vCPUs (Intel Xeon).", "r²SCAN single point with band energies, 2 runs (5 atoms, 72 k-points): 8 s (bands at 61 k-points) and 8 s (bands at 16 k-points) on 4 vCPUs.", "r²SCAN+SOC single point with band energies (5 atoms, 75 k-points, bands at 9 k-points): 18 s on 4 vCPUs (AMD EPYC).", "r²SCAN+SOC single point with band energies (5 atoms, 75 k-points, with a search for the band edges over many further k-points): 32 s on 16 vCPUs (Intel Xeon).", "Together these used 16 vCPU-minutes."]}}